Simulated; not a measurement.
{"guest": "Si", "face": "Ru(10-15)", "about": "Si on the face and between the atoms under it. That bears on whether it gathers at the face of a growing film of Ru, or is buried in it. The face was cut from the crystal with a = 2.71, c = 4.28 Å. It has narrow (0001) terraces, between steps of both close-packed sorts.", "coverage": "1 Si atom in the cell, or 1.0 on each nm²", "method": "Plane-wave PAW DFT in VASP 6.6.1, with its usual datasets at 450 eV. rev-vdW-DF2 made the structures, from the proposals of the learned potential PET-MAD. RPBE, BEEF-vdW and r²SCAN+rVV10 are single points on those, with all lengths scaled to each one's own lattice. The face is an ideal one, in a small cell with no other defect, and energies are electronic unless they say otherwise. The slab is Ru78, 9.6 Å thick with its lowest 21 atoms held, in a cell of 1.01 nm² by 23.3 Å. Its k-mesh is 2×3 shifted for structures and 3×4 shifted for energies, which are extrapolated from a Gaussian smearing of 0.2 eV, and have a dipole correction. The slab's runs have no spin, and each state was tested for a magnet from one start in rev-vdW-DF2. Against rev-vdW-DF2's, lengths are +0.9% in RPBE, +0.8% in BEEF-vdW, -0.3% in r²SCAN+rVV10. A depth is measured from the surface that a ball of radius 4 Å traces as it rolls over the film's nuclei. An atom is on the face where that is negative, shallow down to 2.15 Å, and deep from there to 4.3 Å.", "search": "PET-MAD relaxed 224 starts of the atom, on the face and under it, and found 10 minima that leave the other atoms on their sites. DFT relaxed the lowest few of each zone, and also started in up to three shallow holes where PET-MAD has no minimum. A zone's state is the lowest that ended there. Any structure in which whole planes of the film had slid was set aside, even if lower, since these values are for the unfaulted film.", "known_errors": ["Our check against measurements, mostly quoted ones, had only lone atoms in pure metals, with no halogen and only two on a lattice site. It added the interstitials' zero-point energies. For the deepest H's energy against the enthalpy of solution in the bulk, in 14 cases (H), rev-vdW-DF2 was off by a mean 0.11 eV (24% of their mean size), and by 21% in the changes between them, which met our mark. The first figure is 42% in RPBE, 52% in BEEF-vdW and 23% in r²SCAN+rVV10. For the face's state against the deepest, beside the enthalpy of segregation, in 15 cases (C, S, Si and H), rev-vdW-DF2 was off by a mean 0.29 eV (23% of their mean size), and by 56% in the changes between them, which missed our mark. The first figure is 25% in RPBE, 25% in BEEF-vdW and 30% in r²SCAN+rVV10. Those on a lattice site were off by 0.70 eV (50%) and 0.75 eV (79%), against measurements that we had marked beforehand as weak.", "In random samples, the differences between a case's states and tops moved by a mean 0.01 eV (1% of their mean size) and at most 0.10 eV, in 174 cases, with two more k-points each way in rev-vdW-DF2. Lone atoms' formation energies then moved by a mean 0.01 eV (1% of their mean size) and at most 0.14 eV, in 171 cases. The Bader charges' grid wasn't tested.", "Our DFT code, a second code with its own datasets, differed on the energies between states and tops by a mean 0.02 eV (1% of their mean size) and at most 0.14 eV, in 122 cases, and in r²SCAN+rVV10 by a mean 0.02 eV (1% of their mean size) and at most 0.15 eV, in 122 cases. It didn't repeat the formation energies.", "On lattice sites, a larger slab moved those differences in rev-vdW-DF2 by a mean 0.11 eV (13% of their mean size) and at most 0.53 eV, in 18 cases, and the formation energies by a mean 0.09 eV (5% of their mean size) and at most 0.59 eV, in 20 cases.", "Between the atoms, a larger slab moved those differences in rev-vdW-DF2 by a mean 0.08 eV (4% of their mean size) and at most 0.37 eV, in 9 cases, and the formation energies by a mean 0.05 eV (4% of their mean size) and at most 0.20 eV, in 9 cases.", "With three times the starts, on the same potential, 1 of 119 states and 1 of 15 tops were new or over 0.05 eV lower."], "states": {"on the face": {"formation_energy_eV": {"from": "solid Si", "rev-vdW-DF2": -2.06, "RPBE": -1.92, "BEEF-vdW": -1.89, "r²SCAN+rVV10": -2.21, "range": "0.32 eV, 16% of their mean size", "signs": "agree"}, "in_rev-vdW-DF2": {"depth_Å": -1.57, "height_over_the_clean_face's_outermost_atoms_Å": 0.41, "nearest_neighbours_Å": {"Ru": [2.42, 2.42, 2.55, 2.55, 2.57]}, "bader_charge_e": 0.33, "largest_move_of_a_film_atom_Å": 0.1, "strain_energy_of_the_film_without_its_guests_on_the_structures_mesh_eV": 0.2, "wavenumbers_cm-1": "216 226 298", "it_and_its_neighbours_Å": "Si 0.00 0.00 0.41; Ru -0.27 1.39 -1.55; Ru 0.03 -1.42 -1.55; Ru 2.24 -1.12 -0.10; Ru 1.94 1.57 -0.10; Ru -2.33 -0.25 -0.65"}}, "shallow": "No minimum was found that leaves the other atoms on their sites. DFT's starts there ended 4 with one of the film's atoms moved by over 1.5 Å. The lowest structure at that depth, with one of the film's atoms moved by over 1.5 Å, lies +1.22 eV from the state on the face, in rev-vdW-DF2 on the structures' mesh.", "deep": "No minimum was found that leaves the other atoms on their sites. DFT's starts there ended 2 with one of the film's atoms moved by over 1.5 Å. The lowest structure at that depth, with one of the film's atoms moved by over 1.5 Å, lies +2.04 eV from the state on the face, in rev-vdW-DF2 on the structures' mesh."}, "run_times": ["rev-vdW-DF2 single points on a crystal at several volumes in VASP, 2 runs (2 atoms): 370 to 395 s each on 16 vCPUs (AMD EPYC).", "RPBE single points on a crystal at several volumes in VASP, 2 runs (2 atoms): 23 to 45 s each on 16 vCPUs (AMD EPYC).", "BEEF-vdW single points on a crystal at several volumes in VASP, 2 runs (2 atoms): 384 to 395 s each on 16 vCPUs (AMD EPYC).", "r²SCAN+rVV10 single points on a crystal at several volumes in VASP, 2 runs (2 atoms): 132 to 367 s each on 16 vCPUs (AMD EPYC).", "a search with the learned potential PET-MAD, 3 runs (78 to 79 atoms): 61 to 655 s each on 16 vCPUs (AMD EPYC).", "rev-vdW-DF2 relaxation of a slab in VASP, with the learned potential PET-MAD choosing the steps, 10 runs (78 to 79 atoms): 1,711 to 9,914 s each on 16 vCPUs (AMD EPYC, Intel Xeon).", "rev-vdW-DF2 single point on a slab in VASP, with Bader's charges by critic2, 2 runs (78 to 79 atoms): 1,188 to 1,658 s each on 16 vCPUs (AMD EPYC).", "RPBE, BEEF-vdW and r²SCAN+rVV10 single points on a slab in VASP, 2 runs (78 to 79 atoms): 7,485 to 9,181 s each on 16 vCPUs (AMD EPYC, Intel Xeon).", "rev-vdW-DF2 test for spin in VASP (78 atoms): 2,540 s on 16 vCPUs (AMD EPYC).", "rev-vdW-DF2 test for spin, force constants of a guest, and single point without it in VASP (79 atoms): 9,028 s on 16 vCPUs (AMD EPYC)."]}